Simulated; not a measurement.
{"formula": "CsOH", "space_group": "Pnma", "property": "point defect", "of": {"defect": "K on Cs's site"}, "method": {"name": "HSE06 supercell at one k-point, with the atoms held where r²SCAN left them after a search in PBEsol, and corrected for its size", "program": "VASP 6.6.1, with our DFT code for the band gap and the permittivities, and pydefect 0.10.1 for the correction"}, "notes": ["Charges from +2 to −2 were calculated, in a supercell of 60 atoms whose images lie 9.8 Å apart. There, at one mean-value k-point, away from Γ, VASP relaxed 15 defect structures with PBEsol, and then, with r²SCAN, the best at each charge that the defect held. A relaxation stops, often at its first step in the second functional, once it is predicted to gain under 4 meV more in the first or 8 meV in the second, and that gain is counted. One that runs out of steps may have up to 50 meV left. The size correction (after Kumagai and Oba) uses a static permittivity of 10.5 to 12.3 by axis.", "An electron that might trap itself beside it wasn't sought. Only the nearest neighbours are listed, so longer bonds may be left out.", "The remaining notes are on the crystal's structure and ground state.", "The gap in r²SCAN is typically 20 to 30% too narrow, by our tests."], "caution": "Some of these results are doubtful; see the notes after them.", "structure": {"cell": {"a": 4.502, "b": 4.332, "c": 11.414}, "sites": [["Cs", "4c", 0.2466, 0.25, 0.1117], ["O", "4c", 0.222, 0.25, 0.844], ["H", "4c", 0.377, 0.25, 0.7849]], "relaxed_in": "r²SCAN", "starting_structure": "a calculated one from the Materials Cloud three-dimensional crystals database, as copied in the data set Massive Atomic Diversity"}, "values": {"host_band_gap_eV": 5.43, "stable_charges": null, "transition_levels": [{"charges": "+1/0", "above_valence_band_eV": null, "below_conduction_band_eV": null}, {"charges": "0/-1", "above_valence_band_eV": 5.16, "below_conduction_band_eV": 0.26}]}, "ground_state": {"method": "r²SCAN", "program": "our DFT code", "energy_above_hull_meV_per_atom": 0, "magnetic_order": "none"}, "notes_on_the_results": {"notes": ["VASP then ran HSE06 on four of the defect's structures and on the perfect cell, with the atoms held. Those are the states that were stable in r²SCAN or might become so, and the hybrid hasn't tested any other charge. The valence-band top is the perfect cell's highest level, moved by r²SCAN's step from its k-point to the true top, and the gap of 5.4 eV is HSE06's by our DFT code.", "The study in r²SCAN has these doubts. A hole traps itself beside it by 1.15 eV, and in the perfect crystal by 1.10 eV, so the defect hardly binds it, and the energy and levels at a charge of +1 aren't counted. The hybrid ran only on its structures, so a level beside a charge of +1 isn't settled here either.", "As the Fermi level rises through the gap, the defect's charge seems to go from +1 to 0, then −1. (+1/0) isn't settled, and came out 0.80 eV above the valence-band top and 4.62 eV below the conduction-band bottom. (0/−1) lies 5.16 eV above the valence-band top and 0.26 eV below the conduction-band bottom.", "Counting from the valence-band top, the study from r²SCAN's energies, in the same gap, has (+1/0) at 1.15 eV; (0/−1) at 5.25 eV. That study's energy at a charge of +1 isn't plain r²SCAN's, whose self-interaction tends to spread a carrier. The trapped hole's energy is taken from its orbital, as calculated in the same structure without that carrier. Not all of that study's levels are settled.", "At a charge of 0, it has 7 H at 2.84 to 3.76 Å, 7 O at 2.85 to 3.30 Å and 6 Cs at 3.77 to 4.12 Å, where Cs had 7 H at 2.98 to 3.78 Å, 7 O at 3.06 to 3.43 Å and 6 Cs at 3.88 to 4.05 Å. At a charge of −1, with one unpaired electron and 40% of the atoms' spin on one K, it has 3 O at 2.70 Å, 3 H at 3.31 to 3.52 Å and 4 Cs at 3.54 to 4.20 Å, where Cs had 7 H at 2.98 to 3.78 Å, 7 O at 3.06 to 3.43 Å and 6 Cs at 3.88 to 4.05 Å (of which 2 Cs are now 4.27 to 4.78 Å away, 4 O are now 4.18 to 4.38 Å away and 4 H are now 3.30 to 3.49 Å away), and lies 0.8 Å off the site, and 4 H atoms have moved 0.8 Å off their sites. At a charge of +1, with one unpaired electron and 96% of the atoms' spin on one O, it has 6 H at 2.80 to 3.54 Å, 7 O at 2.87 to 3.27 Å and 6 Cs at 3.70 to 4.18 Å, where Cs had 7 H at 2.98 to 3.78 Å, 7 O at 3.06 to 3.43 Å and 6 Cs at 3.88 to 4.05 Å (of which 1 H is now 4.50 Å away), and one H atom has moved 0.8 Å away from the defect's site.", "At a charge of +1, HSE06 leaves a force of 0.7 eV/Å, net of any in the perfect cell, on an atom, so that state might gain up to some tenths of an eV by relaxing. With self-interaction taken out, the study in r²SCAN traps a hole 1.15 eV from the valence-band top, at a charge of +1. Methods can differ by half an eV or more on such a carrier, even on one structure.", "HSE06 often makes so wide a gap too narrow, by a few tenths of an eV or, in the widest, by over 2 eV, so levels may lie further from one edge or both than is given, and one just inside the true gap may be missed."], "on_the_method": {"known_error": "This sort of defect wasn't checked systematically, but donors' levels deeper than 0.1 eV were 0.3 eV from measured ones on average, and anion vacancies' 0.5 eV."}}, "run_times": {"this_property": ["Our DFT code, r²SCAN single point (12 atoms, 48 k-points): 8 s on 4 vCPUs (Intel Xeon).", "Our DFT code, HSE06 single point with band energies (12 atoms, 24 k-points, bands at 1 k-point): 27 s on 16 vCPUs (AMD EPYC).", "Our DFT code, r²SCAN single point with band energies (12 atoms, 96 k-points, bands at 4 k-points): 14 s on 4 vCPUs (Intel Xeon).", "Our DFT code, r²SCAN DFPT Γ-point phonons, permittivity and Born charges with their ground state (12 atoms, 48 k-points, further k-points of its own for the field's response): 19 s on 16 vCPUs (AMD EPYC).", "pydefect, finite-size charge corrections, 23 runs: 2 to 3 s each on 4 vCPUs, summing to 54 s.", "Its runs, timed or not, include those on the perfect crystal, and the semilocal search for the defect's structures."]}}